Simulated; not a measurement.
{"formula": "Y3Ni2", "space_group": "Cmmm", "property": "electric field gradients and quadrupole couplings", "method": {"name": "r²SCAN", "program": "our DFT code", "known_error": "In our tests on 74 crystals, none a known magnet or with a U, 83 quadrupole couplings lay typically 10% from the measured ones, but small ones can be far off, and in four salts with nearly degenerate d orbitals Fe's Mössbauer splittings were mostly 1.6 to 3 times too large."}, "notes": ["The gradients are for atoms at rest. Vzz is the tensor's principal value of largest size. A coupling is the size of eQVzz/h, for the isotope's tabulated quadrupole moment Q (Stone, IAEA, INDC(NDS)-0833, 2021). A site's number counts its element's sites in the structure's order.", "The gradient at Ni is less sure than the known error says. In our repeats of gradients over 0.3 × 10²¹ V/m² that passed our other checks, our DFT code's and VASP's sizes differed by over a quarter at 17 of 48 sites of Ni and 12 of 44 of Ir, against 4% of all others.", "The gradients are those of the magnetic state, whose order, uneven filling of the orbitals or slight distortion can give a site a gradient or an asymmetry that the structure's symmetry forbids. Where it makes a site's atoms differ, the largest is given. An NQR line leaves out the hyperfine field of that order, which would split it.", "The remaining notes are on the crystal's structure and ground state.", "r²SCAN can give a metal moments that are too large, or that the real one lacks, and can choose the wrong order."], "caution": "Some of these results are doubtful; see the notes after them.", "values": {"sites": {"Y1": {"Vzz_1e21_V_per_m2": -4.23, "asymmetry": 0.64}, "Y2": {"Vzz_1e21_V_per_m2": 4.17, "asymmetry": 0.53}, "Ni": {"Vzz_1e21_V_per_m2": -3.37, "asymmetry": 0.0, "Vzz_axis": "along a", "isotope": "61Ni", "quadrupole_coupling_size_MHz": 13.2, "highest_NQR_line_MHz": 6.6}}}, "structure": {"cell": {"a": 4.246, "b": 14.359, "c": 3.754}, "sites": [["Y", "2a", 0, 0, 0], ["Y", "4j", 0, 0.3461, 0.5], ["Ni", "4i", 0, 0.1996, 0]], "relaxed_in": "r²SCAN", "starting_structure": "a calculated one from the Alexandria database"}, "ground_state": {"method": "r²SCAN", "program": "our DFT code", "energy_above_hull_meV_per_atom": 32, "magnetic_order": "ferromagnetic"}, "notes_on_the_results": {"notes": ["By Löwdin's projections, Ni's d orbitals hold 8.91 electrons, and dxy + dx²−y² − (dxz + dyz)/2 − dz² is +0.04, with z along the axis of Vzz. These counts move charge from anions to cations, so they compare only between sites with like neighbours, and to about 0.03 electron. A positive imbalance makes Vzz more positive, but uneven p orbitals, which aren't counted, often outweigh it.", "At Y1 and Y2, a coarser mesh of k-points may change the gradient by up to a quarter, or by 0.04 × 10²¹ V/m² where it is small.", "The remaining notes are on the crystal's structure and ground state.", "Another structure of this formula, a measured one (COD 2106470) in space group P4_12_12, lies 30 meV per atom below the crystal."]}, "run_times": {"this_property": ["Our DFT code, r²SCAN single point with electric field gradients, 2 runs (5 atoms, spin-polarised): 42 s (1,650 k-points) and 68 s (3,528 k-points) on 16 vCPUs (AMD EPYC).", "Our DFT code, r²SCAN single point (5 atoms, 792 k-points, spin-polarised): 48 s on 4 vCPUs (AMD EPYC).", "Together these used 33 vCPU-minutes."]}}